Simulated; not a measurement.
{"formula": "Sc2CoNi3", "space_group": "R-3m", "property": "optical response and colour of a metal", "method": {"name": "r²SCAN", "program": "dft", "known_error": "In our tests on 21 metals, its reflectance near 633 nm missed the measured one by 4 percentage points in the median, but by 19 to 28 in copper, TiN and AuAl₂, and in an earlier test by 38 in VN."}, "notes": ["The spectrum is that of independent particles, without local fields or spin–orbit coupling. The free electrons' damping isn't calculated, but taken as 0.1 eV. The transitions between bands are smeared by 0.1 eV, and their lifetimes, which would smooth peaks and dips, are left out.", "A reflectance is a flat surface's at normal incidence, and the colour is that of its mirror reflection in daylight. They and ε are means over polarisations. The film is free-standing and has that mean ε, and the sunlight is AM1.5G. The sphere is far smaller than the wavelength, and a value for a range is a mean over photon energy.", "These are the figures of the magnetic order that is given, and can change much with that order. The plasma energy and colour can be far off if the moments are false.", "The lowest plasmon is taken as the first energy at which ε₁ rises through zero with an ε₂ under 2, or under 5 if that zero is sharp. The strongest peak of energy loss can lie far higher. Over 8 eV ε₁ often grazes zero, so the plasmon can be many eV wide, and another zero could have counted. Its energy hasn't been tested against measurement.", "The remaining notes are on the crystal's structure and ground state.", "r²SCAN puts the magnetic metals Cr, Fe and Co too low in energy beside many of their compounds, so one that has been made can seem unstable, most of all where that element is among its competing phases.", "r²SCAN can give a metal moments that are too large, or that the real one lacks, and can choose the wrong order."], "structure": {"cell": {"a": 4.867, "c": 11.837}, "sites": [["Sc", "6c", 0, 0, 0.3747], ["Co", "3a", 0, 0, 0], ["Ni", "9d", 0.5, 0, 0.5]], "relaxed_in": "r²SCAN", "starting_structure": "a calculated one from the Alexandria database"}, "values": {"unscreened_plasma_energy_of_free_electrons_eV": 3.41, "least_unscreened_plasma_energy_over_polarisations_eV": 3.34, "polarisation_of_plasmon_and_onset": "none, as they are those of the mean ε", "lowest_plasmon_eV": 9.9, "interband_onset_eV": null, "reflectance_percent": {"450 nm": 55, "550 nm": 64, "633 nm": 65, "650 nm": 65}, "permittivity_at_633_nm": {"ε1": -9.3, "ε2": 25}, "interband_ε2": {"0.5 eV": 84, "0.75 eV": 71, "1 eV": 44, "1.25 eV": 35, "1.5 eV": 37, "2 eV": 24, "3 eV": 12, "5 eV": 8.6}, "plasmonic_quality_−ε1/ε2_at_633_nm": 0.38, "colour_CIELAB": {"L*": 83, "a*": -1, "b*": 6, "C*": 6}, "sunlight_absorbed_by_an_opaque_piece_percent": 36, "daylight_through_a_10_nm_film_percent": 21, "width_of_hyperbolic_range_eV": 0.0, "absorption_of_a_small_sphere_in_water_um2_per_um3": {"400 to 700 nm": 16, "700 to 1350 nm": 3.9}, "mean_interband_ε2_from_800_to_2500_nm": 51}, "ground_state": {"method": "r²SCAN", "program": "dft", "energy_above_hull_meV_per_atom": 44, "magnetic_order": "ferromagnetic"}, "notes_on_the_results": {"notes": ["The free electrons' plasma energy is 3.41 eV (3.3 across c and 3.5 along c). With the transitions between bands, the lowest plasmon lies at 9.90 eV, where the mean ε₁ rises through zero and ε₂, with the free electrons' part, is 1.8.", "The mean ε₂ of the transitions between bands is already over 1 at 0.3 eV, the lowest energy that is looked at, so no onset is given. A clear window, in which it stays under 1 just above the plasmon, is looked for only where the plasmon lies under 5 eV.", "At 633 nm, depending on the polarisation, it reflects 66% across c and 63% along c, a contrast of 2 points by the unrounded values.", "The absorption of a small sphere of it in water has no strong, clear peak between 0.5 and 5 eV, but rises to 63 μm² per μm³ by 5 eV. The sphere's plasmon needs ε₁ near −3.5 and a small ε₂.", "From 0.59 eV to 0.71 eV, ε₁ is negative for one polarisation and positive for another, and that is the widest of several such stretches. But to count as hyperbolic it has to be larger in size than ε₂ in both, and no such range is 0.05 eV wide. Within that stretch it comes nearest at 0.64 eV, where ε is 2.1 + 78i across c and −21 + 75i along c."]}, "run_times": {"this_property": ["r²SCAN single point with independent-particle optics (6 atoms, 1,568 k-points, 784-point k-mesh for the optics, 106 bands, k·p interpolation between the k-points, spin-polarised): 2.5 min on 4 vCPUs (AMD EPYC)."]}}